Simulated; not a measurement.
{"formula": "Ba2In2O5", "space_group": "C2/c", "property": "lattice thermal conductivity", "of": {"temperature_K": 600}, "method": {"name": "the phonons' Boltzmann equation by relaxation times, with three-phonon and isotope scattering, and wave-like tunnelling between branches, on forces from r²SCAN", "program": "The DFT code and phono3py 4.13, with our own scripts for the force constants", "known_error": "In our tests near 300 K, some in PBEsol, crystals that were too anharmonic for this method or had imaginary modes came out at 0.3 to 4 times the measured value."}, "notes": ["The crystal is taken as perfectly ordered, and any mixing of its elements on one kind of site, as in a solid solution, would usually lower the conductivity, and greatly if their masses differ widely.", "An element's sites are numbered in the order in which the structure lists them.", "The remaining notes are on the crystal's structure and ground state.", "The gap of an oxide of Zn, Cd, In or tetravalent Sn in r²SCAN is often half the real one."], "caution": "Some of these results are doubtful; see the notes after them.", "structure": {"cell": {"a": 10.415, "b": 5.986, "c": 10.404, "beta": 113.13}, "sites": [["Ba", "4c", 0.25, 0.25, 0], ["Ba", "4e", 0, 0.2306, 0.25], ["In", "8f", 0.1385, 0.2297, 0.6383], ["O", "4a", 0, 0, 0], ["O", "4d", 0.25, 0.25, 0.5], ["O", "4e", 0, 0.7479, 0.25], ["O", "8f", 0.2011, 0.445, 0.2052]], "relaxed_in": "r²SCAN", "starting_structure": "a calculated one from the Materials Project"}, "values": {"conductivity_W_per_m_K": null}, "ground_state": {"method": "r²SCAN", "program": "dft", "energy_above_hull_meV_per_atom": 34, "magnetic_order": "none"}, "notes_on_the_results": {"notes": ["The conductivity isn't settled, since the fitted force constants give imaginary phonons, among them one of 12i cm⁻¹ at Γ, with 61% of its kinetic energy on O (39% on O1 and 11% on O3) and 34% on Ba (33% on Ba1), so the crystal may be unstable at 0 K in this method, though the error from the fit or the k-points can be as large in a soft mode.", "With the imaginary modes simply left out, phono3py gives 0.99 W/(m K) at 600 K, as a mean over directions, with principal values from 0.86 to 1.3. That is by relaxation times and tunnelling, and without four-phonon scattering. It may be far off, and counts as no value. In our test in DFT, five real crystals with modes of up to 110i cm⁻¹ came out at 0.3 to 1.9 times their measured conductivities.", "Its harmonic spectrum, by frozen waves, leaves it unsettled whether any mode is imaginary. The lowest came out at 11i cm⁻¹ at Γ.", "The remaining notes are on the crystal's structure and ground state.", "Another structure of this formula, one from the Materials Project in space group Ima2, lies 33 meV per atom below the crystal."]}, "run_times": {"this_property": ["Drawing of randomly displaced supercells: 2 s on 4 vCPUs (AMD EPYC).", "r²SCAN single point, 82 runs: from 10 s (54 atoms, 2×2×2 k-mesh) to 34 s (90 atoms, 12 k-points) on 16 vCPUs, summing to 24 min.", "r²SCAN DFPT permittivity and Born charges with their ground state (18 atoms, 81 k-points, further k-points of its own for the field's response): 1.7 min on 16 vCPUs (AMD EPYC).", "phono3py, harmonic phonons, after a fit of force constants to given forces (18 atoms, 350 q-points): 1.9 min on 16 vCPUs (AMD EPYC).", "phono3py, phonon Boltzmann transport by relaxation times with three-phonon scattering, after a fit of force constants to given forces (18 atoms, 350 q-points): 4.7 min on 16 vCPUs (AMD EPYC).", "Together these used 8.7 vCPU-hours."]}}